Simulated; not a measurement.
{"formula": "SrPdBi3", "space_group": "Pmn2_1", "property": "electric field gradients and quadrupole couplings", "method": {"name": "r²SCAN+rVV10", "program": "our DFT code", "known_error": "In our tests on 74 crystals, 83 quadrupole couplings of various elements lay typically 10% from the measured ones, and within 25% four times in five, though small ones can be far off."}, "notes": ["The gradients are for atoms at rest. Vzz is the tensor's principal value of largest size. A coupling is the size of eQVzz/h, for the isotope's tabulated quadrupole moment Q (Stone, IAEA, INDC(NDS)-0833, 2021, and for Bi arXiv:2503.19488). A site's number counts its element's sites in the structure's order. The gradients are calculated with harder PAW data than usual, which can change the gradients at elements other than Bi by about a tenth.", "Spin–orbit coupling is left out, which can move the gradients at and beside Bi. In our tests it moved some heavy elements' by next to nothing, and Bi's in Bi₂Se₃ by over half.", "The gradient at Pd is what is left of large parts that cancel. In our repeats of gradients over 0.3 × 10²¹ V/m² that passed our other checks, our DFT code's and VASP's sizes differed by over a quarter at 3 of 36 sites of Pd and 12 of 55 of Pt."], "caution": "Some of these results are doubtful; see the notes after them.", "structure": {"cell": {"a": 7.043, "b": 6.413, "c": 6.556}, "sites": [["Sr", "2a", 0, 0.1675, 0], ["Pd", "2a", 0, 0.6028, 0.2607], ["Bi", "2a", 0, 0.8952, 0.5621], ["Bi", "4b", 0.2424, 0.3182, 0.4557]], "relaxed_in": "r²SCAN+rVV10", "starting_structure": "a calculated one from the Alexandria database"}, "values": {"sites": {"Sr": {"Vzz_1e21_V_per_m2": -3.85, "asymmetry": 0.75, "isotope": "87Sr", "quadrupole_coupling_size_MHz": 28.4, "highest_NQR_line_MHz": 4.51}, "Pd": {"Vzz_1e21_V_per_m2": -2.3, "asymmetry": 0.41, "isotope": "105Pd", "quadrupole_coupling_size_MHz": 36.7, "highest_NQR_line_MHz": 10.7}, "Bi1": {"Vzz_1e21_V_per_m2": 74.8, "asymmetry": 0.31, "Vzz_axis": "at 76° to its shortest bond (to Pd)", "isotope": "209Bi", "quadrupole_coupling_size_MHz": 763, "highest_NQR_line_MHz": 126}, "Bi2": {"Vzz_1e21_V_per_m2": 39.1, "asymmetry": 0.59, "Vzz_axis": "at 78° to its shortest bond (to Pd)", "isotope": "209Bi", "quadrupole_coupling_size_MHz": 399, "highest_NQR_line_MHz": 64.5}}}, "ground_state": {"method": "r²SCAN+rVV10", "program": "our DFT code", "energy_above_hull_meV_per_atom": 75, "magnetic_order": "none"}, "notes_on_the_results": {"notes": ["By Löwdin's projections, Bi1's p orbital along the axis of Vzz holds 0.89 electrons, and the two across it 1.22 each on average; Bi2's p orbital along the axis of Vzz holds 0.98 electrons, and the two across it 1.14 each on average. These counts move charge from anions to cations, so they compare only between sites with like neighbours, and to about 0.03 electron. In our tests such counts followed large changes of a gradient, but not always those of about 10%.", "At Sr and Pd, a coarser mesh of k-points may change the gradient by up to a quarter, or by 0.04 × 10²¹ V/m² where it is small."]}, "run_times": {"this_property": ["Our DFT code, r²SCAN+rVV10 single point with electric field gradients, 2 runs (10 atoms, 800 eV cutoff): 2.0 min (640 k-points) and 3.7 min (1,296 k-points) on 16 vCPUs (Intel Xeon).", "Our DFT code, r²SCAN+rVV10 single point (10 atoms, 300 k-points): 26 s on 16 vCPUs (Intel Xeon).", "Together these used 99 vCPU-minutes."]}}